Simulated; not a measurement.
{"formula": "BaCuBe2F8", "space_group": "C2/m", "property": "magnetic ground state among collinear orders", "method": {"name": "r²SCAN", "program": "dft", "known_error": "On insulators without a U in our tests, it told rightly whether a magnet has a net moment or is an antiferromagnet in 124 of 135, missed measured ordered moments by 0.4 μB on average, and gave an order to 9 of 22 that really have none. Its competing phases and elements may have used any of our builds. Put on one zero, their energies agreed within 0.13 meV per atom in nine of ten, but about one magnetic run in fifty ended in another state."}, "notes": ["The moments are spins alone, and a site's is that within a sphere whose radius is about 0.4 of its atom's shortest bond.", "A label such as F1 counts that element's sites, in the structure's order."], "caution": "Some of these results are doubtful; see the notes after them.", "values": {"magnetic_order": "ferromagnetic", "kind_of_order_is_decided_in_this_method": false, "net_moment_μB_per_formula_unit": 1.0, "magnetisation_T": 0.073, "site_moments_μB": {"Cu": 0.8, "F1": 0.05}, "list_of_orders": [{"order": "spins opposed in half of the Cu–Cu pairs at 4.75 Å and none at 7.69 Å", "energy_meV_per_magnetic_atom": -0.1}, {"order": "spins opposed in half of the Cu–Cu pairs at 4.75 Å and all at 7.69 Å", "energy_meV_per_magnetic_atom": -0.1}, {"order": "spins opposed in none of the Cu–Cu pairs at 4.75 Å and all at 7.69 Å", "energy_meV_per_magnetic_atom": 0.0}, {"order": "parallel spins", "energy_meV_per_magnetic_atom": 0}, {"order": "spins opposed in all of the Cu–Cu pairs at 4.75 Å and none at 7.69 Å", "energy_meV_per_magnetic_atom": 0.1}]}, "structure": {"cell": {"a": 7.87, "b": 5.32, "c": 7.688, "beta": 97.7}, "sites": [["Ba", "2a", 0, 0, 0], ["Cu", "2c", 0, 0, 0.5], ["Be", "4i", 0.379, 0, 0.7129], ["F", "4i", 0.2372, 0, 0.5544], ["F", "4i", 0.3158, 0, 0.8973], ["F", "8j", 0.0103, 0.2604, 0.2952]], "relaxed_in": "r²SCAN", "starting_structure": "a calculated one from the Alexandria database"}, "ground_state": {"method": "r²SCAN", "program": "dft", "energy_above_hull_meV_per_atom": 43}, "notes_on_the_results": {"notes": ["By their coarse meshes of k-points, the list's energies can be several meV off.", "The lowest orders that were compared lie within 1 meV per magnetic atom of each other, so in this method the crystal would order only below about 10 K, if at all, unless other pairs of spins couple more strongly.", "The magnetic order is undecided, since the lowest states are too close to rank with confidence. One of them has opposed spins and no net moment, and the values are for another.", "No state is clearly lower than this one, of those found from seven collinear starts. The list's distances and energies, per Cu, are from rougher runs with fewer k-points, on the structure relaxed from parallel spins. With the full k-points, and relaxed only where that promised a gain, the best other state lies 0.1 meV per Cu lower. That is so slight that parallel spins are shown by convention. The gap depends on the order: in r²SCAN and on the same k-points, another state, with opposed spins and no net moment, has a gap that is 0.10 eV wider. The list leaves out further states, from +0.1 up.", "Without a U, the gap in r²SCAN of a compound with moments on an open d shell can be several times too narrow."]}}